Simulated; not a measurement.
{"formula": "Rb2TlAlF6", "space_group": "Fm-3m", "property": "spin–orbit splittings at the band edges", "method": {"name": "r²SCAN with spin–orbit coupling", "program": "dft", "known_error": "In our tests on 11 semiconductors with no atom heavier than tellurium, r²SCAN's split-off energies were typically 5% under the measured ones (in Carrier and Wei, arXiv:cond-mat/0403409), while its gaps are usually too narrow, and its spin splittings have had only one test against measurement (Sakano et al., arXiv:1205.3005)."}, "notes": ["The bands, and so the gap, were made self-consistent with spin–orbit coupling, with no atom moved.", "The crystal has an inversion, which with time reversal keeps every level twofold, so no band's spins are split.", "Coordinates of k are in the reciprocal axes of the conventional cell.", "The remaining notes are on the crystal's structure and ground state.", "Without spin–orbit coupling, the gap in r²SCAN of a halide of Tl or Pb is typically about 10% too narrow.", "With spin–orbit coupling a gap in r²SCAN is usually too narrow, so it needn't be nearer the real one than the gap without."], "structure": {"cell": {"a": 8.879}, "sites": [["Rb", "8c", 0.25, 0.25, 0.25], ["Tl", "4a", 0, 0, 0], ["Al", "4b", 0.5, 0.5, 0.5], ["F", "24e", 0.2957, 0, 0]], "relaxed_in": "r²SCAN", "starting_structure": "a calculated one from the Materials Project"}, "values": {"r²SCAN_gap_without_the_coupling_eV": 5.81, "r²SCAN_gap_with_the_coupling_eV": 5.41, "valence_top_at": "W", "conduction_bottom_at": "near k = (0.33, 0.33, 0.33)", "valence_spin_splitting_meV": 0, "valence_spin_splitting_coefficient_α_eV_Å": 0, "conduction_spin_splitting_meV": 0, "conduction_spin_splitting_coefficient_α_eV_Å": 0}, "ground_state": {"method": "r²SCAN", "program": "dft", "energy_above_hull_meV_per_atom": 14, "magnetic_order": "none"}, "notes_on_the_results": {"notes": ["Without the coupling, the conduction edge at L has three levels within 945 meV. With it, the second pair of levels there lies 1.09 eV higher than the first, and the third 1.63 eV higher. The closest fit to one threefold level has a split-off energy of 1.07 eV. That doesn't count as a value, since levels so far apart may be unrelated, and fit by chance.", "Without the coupling, the valence edge isn't a threefold level that lies clear of the other bands, so it gets no split-off energy."]}, "run_times": {"this_property": ["r²SCAN+SOC single point with band energies (10 atoms, 4×4×4 k-mesh, with a search for the band edges over many further k-points): 5 s on 16 vCPUs (Intel Xeon)."]}}